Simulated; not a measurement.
{"title": "First ligand exchange, on β-Si₃N₄(0001) with 6.0 NH₂ and 6.0 NH per nm²: Zr(NEtMe)₄ binds at N–H and loses NEtMe as HNEtMe", "sort": "first ligand exchange", "process": "Steps of this sort occur in a precursor's half-cycle of atomic layer deposition. These molecules and this surface are one of many combinations that were calculated for comparison, and need not be a working process.", "equation": "N–H* + Zr(NEtMe)₄ → N–Zr(NEtMe)₃* + HNEtMe", "notation": "A star marks what is bound to the surface. NEtMe is ethylmethylamido.", "surface": "β-Si₃N₄(0001) with 6.0 NH₂ and 6.0 NH per nm²", "molecules": ["Zr(NEtMe)₄, tetrakis(ethylmethylamido)zirconium (TEMAZ)", "HNEtMe, ethylmethylamine"], "series": [{"series": "on several surfaces: Zr(NEtMe)₄ binds at X–H and loses NEtMe as HNEtMe", "what_changes": "the surface", "here": "β-Si₃N₄(0001) with 6.0 NH₂ and 6.0 NH per nm²"}, {"series": "on β-Si₃N₄(0001) with 6.0 NH₂ and 6.0 NH per nm²: M(NEtMe)₄ binds at N–H and loses NEtMe as HNEtMe", "what_changes": "the central atom M", "here": "Zr"}, {"series": "on β-Si₃N₄(0001) with 6.0 NH₂ and 6.0 NH per nm²: ZrL₄ binds at N–H and loses L as HL", "what_changes": "the ligand L", "here": "NEtMe"}], "method": {"slab": "The slab was cut from the bulk crystal, with five atomic planes. Its lowest layers are held at the bulk's places, and their cut bonds are capped with H. Its top was annealed with the learned potential PET-MAD-S 1.6, and r²SCAN+rVV10 then chose among several forms. The cell has r²SCAN+rVV10's own lattice constants. The crystal's own narrow channels run straight through the slab, to its held back. For this record DFT relaxed all but the 60 held atoms of the slab's 159 (Si₄₅N₆₉H₄₅), in a periodic cell of 13.16 by 13.16 Å at 120° (1.50 nm²) that is 30 Å high.", "dft": "Plane-wave PAW DFT in our DFT code, with a cutoff of 510 eV (around which the plane waves fade out), the Γ point alone, Gaussian smearing of 0.01 eV and a dipole correction. Each gas is one molecule in a box, at the same cutoff. Structures were converged on r²SCAN+rVV10's own forces, to 0.03 eV/Å unless a doubt says otherwise, by our optimiser, in which a learned potential only chooses the next point. Each energy is then a single point with a search for lower electronic states, magnetic ones included. The values in HSE06-D3(BJ), rev-vdW-DF2, RPBE and ωB97M-V are such single points on r²SCAN+rVV10's structures, and not those methods' own minima or saddles. RPBE has no dispersion term, so can put a state that dispersion binds, as it does a large adsorbed molecule, far too high.", "search": "Paths were searched with the potential PET-MAD (PET-MAD-S 1.6, learned from r²SCAN without spin), with D3(BJ) added. From 18 choices of reacting atoms it relaxed 224 poses with the bonds half made, tried to climb from 32 of them to saddles, and drove the bonds from 20 other starts, and found 39 paths, repeats included. The choices were of these sorts: at an NH₂ bonded to one Si, with that group's own hydrogen; at an NH bonded to two Si, with that group's own hydrogen; at an NH₂ bonded to one Si, with the proton of a neighbour, an NH bonded to two Si; at an NH bonded to two Si, with the proton of a neighbour, an NH₂ bonded to one Si; at an NH bonded to two Si, with that group's own hydrogen, from a start that also touches an NH₂ bonded to one Si; at an NH₂ bonded to one Si, with that group's own hydrogen, from a start that also touches an NH bonded to two Si; at an NH₂ bonded to one Si, with that group's own hydrogen, from a start that also touches an NH₂ bonded to one Si. A second learned potential made 192 further searches for saddles and relaxed 200 poses of the adsorbed gas. The path that is given began as the second potential's proposal. 10 of the lowest paths were then tried in DFT. The record gives one that runs downhill from the gas if there is one, and otherwise the lowest, preferring those without side reactions. Each saddle has a negative curvature in DFT, and was followed down on both sides. A lower path, or another reaction altogether, may exist. Any barrier between the gas and the path's start wasn't searched for in DFT. For the product, DFT also began from a like step's form, with this step's elements put in and relaxed on a learned potential.", "zero_point_terms": "They are harmonic, from the vibrations of 16 atoms at and around the reacting bonds, with all the others held. Each is for r²SCAN+rVV10's own states, and needn't suit a method whose value is between others. None is given for a value whose free molecule isn't wholly among those atoms.", "warnings": "The optimiser's points go through the program's interface for dynamics, which can warn of a trajectory's energy whenever the search jumps to an unrelated structure. A real change of electronic state at a given structure shows against its single point, and is then listed as a doubt."}, "known_errors": ["This sort of step missed our check against measurements. Against 4 measured apparent activation energies, of silanes with silica's OH and of water with Al–CH₃, with zero-point terms added, r²SCAN+rVV10 was off by 0.27 eV on average (31% of their mean size), and too low in 2. On the same structures the error was 0.26 eV (30%) in HSE06-D3(BJ), 0.28 eV (33%) in rev-vdW-DF2, 0.48 eV (56%) in RPBE. Of 5 differences over 0.3 eV between those cases, r²SCAN+rVV10 had the right sign in 3, and was off by 0.45 eV (55%) on average. One reference was measured in supercritical CO₂, and one is our slope through two measured rates. No barrier of a metal precursor, or on a nitride, was checked. As a rough test of energies, one molecule's ligand exchanges in r²SCAN+rVV10 released this share of a whole cycle's measured heat, which includes the film's condensation: 72% for Al₂O₃.", "In 97 random steps of this kind, searched with one potential, a second search with twice the tries found a path more than 0.1 eV lower, or one with no barrier, in 16, where barriers averaged 0.9 eV. Three slower ones hadn't ended, and neither search can find a mechanism that wasn't among its routes.", "On our structures, mostly of non-metals, VASP's single points repeated 133 of r²SCAN+rVV10's barriers to 0.008 eV on average (1% of their mean size), and 159 reaction energies to 0.012 eV (1%). A finer k-mesh moved such values by under 0.01 eV on average (under 1%), and by 0.17 eV at most.", "Energies are electronic ones, extrapolated to no smearing, with no zero-point, thermal or entropy terms and no spin–orbit coupling. They hold for this slab and coverage, and the slab's size wasn't varied for this case."], "doubts": ["Some of these results are doubtful; see the notes after them."], "reacting_bonds": {"site_and_mechanism": "at an NH₂ bonded to one Si, with that group's own hydrogen", "bonds_to_form": ["H137–N175", "Zr160–N134"], "bonds_to_break": ["N134–H137"], "bonds_free_to_break_or_stay": ["Zr160–N175"]}, "outcome": "One saddle was found on the path.", "values": [{"quantity": "barrier", "definition": "The energy of the saddle less that of the path's start.", "eV": {"r²SCAN+rVV10": 0.76, "HSE06-D3(BJ)": 0.77, "rev-vdW-DF2": 0.76, "RPBE": 1.06, "ωB97M-V": 0.86}, "agreement": "The slab's 4 methods with dispersion span 0.10 eV, or 13% of r²SCAN+rVV10's value.", "zero_point_term_to_add_eV": {"r²SCAN+rVV10": -0.1}}, {"quantity": "saddle's energy from the gas", "definition": "The energy of the saddle less that of the reactants apart. It's negative where the saddle lies below the gas's level.", "eV": {"r²SCAN+rVV10": -0.16, "HSE06-D3(BJ)": -0.21, "rev-vdW-DF2": 0.08, "RPBE": 2.34, "ωB97M-V": -0.16}, "agreement": "The slab's 4 methods with dispersion disagree on the sign, and span 0.29 eV, or 181% of r²SCAN+rVV10's value. RPBE, without dispersion, has the opposite sign to r²SCAN+rVV10."}, {"quantity": "reverse barrier", "definition": "The energy of the saddle less that of the path's end.", "eV": {"r²SCAN+rVV10": 0.37, "HSE06-D3(BJ)": 0.37, "rev-vdW-DF2": 0.33, "RPBE": 0.26, "ωB97M-V": 0.52}, "agreement": "The slab's 4 methods with dispersion span 0.19 eV, or 51% of r²SCAN+rVV10's value.", "zero_point_term_to_add_eV": {"r²SCAN+rVV10": -0.14}}, {"quantity": "largest rise", "definition": "Each method's own largest rise from one state to a later one, between the reactants and the products, among the states that it calculated. In r²SCAN+rVV10 it's from the path's start to the saddle.", "eV": {"r²SCAN+rVV10": 0.76, "HSE06-D3(BJ)": 0.77, "rev-vdW-DF2": 0.76, "RPBE": 2.34, "ωB97M-V": 0.86}, "agreement": "The slab's 4 methods with dispersion span 0.10 eV, or 13% of r²SCAN+rVV10's value.", "zero_point_term_to_add_eV": {"r²SCAN+rVV10": -0.1}}, {"quantity": "adsorption energy", "definition": "The energy of the path's start less that of the reactants apart. It's negative where the gas binds, before it reacts. Only places near the reacting sites were searched.", "eV": {"r²SCAN+rVV10": -0.92, "HSE06-D3(BJ)": -0.98, "rev-vdW-DF2": -0.67, "RPBE": 1.28, "ωB97M-V": -1.01}, "agreement": "The slab's 4 methods with dispersion agree on the sign, and span 0.34 eV, or 37% of r²SCAN+rVV10's value. RPBE, without dispersion, has the opposite sign to r²SCAN+rVV10."}, {"quantity": "reaction energy", "definition": "The energy of the products apart less that of the reactants apart. It's negative where the step releases energy. The surface after was relaxed from this path's end, and may not be in its lowest form.", "eV": {"r²SCAN+rVV10": -0.58, "HSE06-D3(BJ)": -0.78, "rev-vdW-DF2": -0.44, "RPBE": 0.56, "ωB97M-V": -0.67}, "agreement": "The slab's 4 methods with dispersion agree on the sign, and span 0.34 eV, or 59% of r²SCAN+rVV10's value. RPBE, without dispersion, has the opposite sign to r²SCAN+rVV10."}, {"quantity": "reaction energy to the lowest product found", "definition": "The same equation's energy, to the lowest product found, which DFT relaxed from a form that this or a like step had reached. This case's series take this value. In it N133 is bonded to H136, H139, Si85 and Zr160; N151 is bonded to H157, Si91 and Zr160; Zr160 is bonded to N199, N163, N151, N187 and N133. It's the lower of the two in r²SCAN+rVV10, but in RPBE the product of the plain reaction energy lies lower.", "eV": {"r²SCAN+rVV10": -0.74, "HSE06-D3(BJ)": -0.84, "rev-vdW-DF2": -0.55, "RPBE": 0.73, "ωB97M-V": -0.89}, "agreement": "The slab's 4 methods with dispersion agree on the sign, and span 0.34 eV, or 46% of r²SCAN+rVV10's value. RPBE, without dispersion, has the opposite sign to r²SCAN+rVV10."}, {"quantity": "reaction energy before anything leaves", "definition": "The energy of the path's end less that of the reactants apart.", "eV": {"r²SCAN+rVV10": -0.53, "HSE06-D3(BJ)": -0.58, "rev-vdW-DF2": -0.24, "RPBE": 2.08, "ωB97M-V": -0.68}, "agreement": "The slab's 4 methods with dispersion agree on the sign, and span 0.44 eV, or 83% of r²SCAN+rVV10's value. RPBE, without dispersion, has the opposite sign to r²SCAN+rVV10."}, {"quantity": "desorption energy of what leaves", "definition": "The energy of the products apart less that of the path's end. It includes the surface's relaxation afterwards, and no barrier to it was searched for.", "eV": {"r²SCAN+rVV10": -0.05, "HSE06-D3(BJ)": -0.2, "rev-vdW-DF2": -0.2, "RPBE": -1.52, "ωB97M-V": 0.01}, "agreement": "The slab's 4 methods with dispersion lie on both sides of zero, and span 0.21 eV. RPBE, without dispersion, has the same sign as r²SCAN+rVV10."}], "rate_constants": {"about": "log₁₀ of rates in s⁻¹ over one saddle at one site, by harmonic transition-state theory. Each takes its method's energies, and r²SCAN+rVV10's quantum vibrations of the atoms that the zero-point terms cover, with those under 50 cm⁻¹ raised to that. The spread is that of the methods with dispersion. It isn't the whole error, since tunnelling, other paths, anharmonic motion and the other atoms' entropy are left out. None is given where a barrier is too low for the theory, or from a molecule that the method binds by under 3kT. They haven't been checked against measurements, and aren't rates of growth or etching.", "tables": [{"of": "From the path's start over the saddle. The molecule can desorb instead, so this doesn't rank gases by how readily they react.", "rates": [{"celsius": 100, "log10_per_second": {"r²SCAN+rVV10": 3.6, "HSE06-D3(BJ)": 3.4, "rev-vdW-DF2": 3.5, "RPBE": null, "ωB97M-V": 2.2}, "spread_in_decades": 1.4}, {"celsius": 200, "log10_per_second": {"r²SCAN+rVV10": 5.4, "HSE06-D3(BJ)": 5.3, "rev-vdW-DF2": 5.4, "RPBE": null, "ωB97M-V": 4.4}, "spread_in_decades": 1.0}, {"celsius": 300, "log10_per_second": {"r²SCAN+rVV10": 6.7, "HSE06-D3(BJ)": 6.6, "rev-vdW-DF2": 6.7, "RPBE": null, "ωB97M-V": 5.8}, "spread_in_decades": 0.9}, {"celsius": 400, "log10_per_second": {"r²SCAN+rVV10": 7.5, "HSE06-D3(BJ)": 7.5, "rev-vdW-DF2": 7.5, "RPBE": null, "ωB97M-V": 6.8}, "spread_in_decades": 0.7}]}]}, "states": {"about": "All of these are r²SCAN+rVV10's, unless a key names another method. An atom's number is its place in the cell, and a bonded neighbour is any atom within about 1.3 times the sum of the covalent radii, which at a saddle can be a mere contact. Energies count from the surface before the step, with any arriving gas far away. An imaginary wavenumber is from DFT's curvature along a direction that the optimiser's model gave, so its size is a lower limit. Stiff vibrations are the harmonic ones above 1300 cm⁻¹, of the atoms around the reacting bonds alone. A slab's gap and edges are those of the whole thin slab at its k-points, surface states and underside included, so they aren't the material's own. Where a molecule has no bound empty level, its LUMO is a state of its box. The dipole is the whole cell's, and is positive where its positive end is on top.", "in_order": [{"state": "the surface before the step", "is": "a minimum", "lengths_Å": {"N134–H137": 1.01}, "stiff_vibrations_per_cm": [1536, 3524, 3626], "bonded_neighbours_Å": {"N134": "H140 1.01, H137 1.01, Si86 1.73", "H137": "N134 1.01"}, "bader_charges_e": {"N134": -1.57, "H137": 0.36}, "gap_eV": {"r²SCAN+rVV10": 3.73, "HSE06-D3(BJ)": 4.21}, "band_edges_from_the_vacuum_eV": {"r²SCAN+rVV10": {"highest_filled": -4.25, "lowest_empty": -0.52}, "HSE06-D3(BJ)": {"highest_filled": -4.84, "lowest_empty": -0.63}}, "dipole_e_Å": 0.76}, {"state": "the arriving gas", "is": "a molecule of ZrC₁₂H₃₂N₄", "lengths_Å": {"Zr160–N175": 2.05}, "bonded_neighbours_Å": {"Zr160": "N175 2.05, N163 2.06, N199 2.07, N187 2.08, C176 2.89", "N175": "C174 1.45, C176 1.45, Zr160 2.05"}, "bader_charges_e": {"Zr160": 2.36, "N175": -1.26}, "homo_lumo_gap_eV": {"r²SCAN+rVV10": 3.95, "HSE06-D3(BJ)": 4.73}}, {"state": "the path's start", "is": "a minimum", "energy_eV": -0.92, "lengths_Å": {"H137–N175": 2.41, "Zr160–N134": 2.68, "N134–H137": 1.02, "Zr160–N175": 2.07}, "bonded_neighbours_Å": {"N134": "H137 1.02, H140 1.02, Si86 1.76, Zr160 2.68", "H137": "N134 1.02", "Zr160": "N175 2.07, N163 2.09, N199 2.10, N187 2.11, N134 2.68, C200 2.85", "N175": "C176 1.44, C174 1.46, Zr160 2.07"}, "bader_charges_e": {"N134": -1.58, "H137": 0.37, "Zr160": 2.39, "N175": -1.24, "sum over the atoms from the gas": -0.03}, "gap_eV": {"r²SCAN+rVV10": 3.29, "HSE06-D3(BJ)": 3.85}, "dipole_e_Å": 0.24}, {"state": "the saddle", "is": "a saddle", "energy_eV": -0.16, "lengths_Å": {"H137–N175": 1.28, "Zr160–N134": 2.42, "N134–H137": 1.34, "Zr160–N175": 2.25}, "angles_deg": {"N134–H137–N175": 151, "Zr160–N175–H137": 73, "H137–N134–Zr160": 66, "N175–Zr160–N134": 66}, "imaginary_wavenumber_per_cm": 1232, "bonded_neighbours_Å": {"N134": "H140 1.02, H137 1.34, Si86 1.74, Zr160 2.42", "H137": "N175 1.28, N134 1.34, Zr160 2.24", "Zr160": "N187 2.08, N163 2.09, N199 2.09, N175 2.25, N134 2.42, H137 2.24", "N175": "H137 1.28, C176 1.46, C174 1.47, Zr160 2.25"}, "bader_charges_e": {"N134": -1.78, "H137": 0.46, "Zr160": 2.41, "N175": -1.22}, "gap_eV": {"r²SCAN+rVV10": 3.5, "HSE06-D3(BJ)": 4.15}, "dipole_e_Å": 0.64}, {"state": "the path's end", "is": "a minimum", "energy_eV": -0.53, "lengths_Å": {"H137–N175": 1.02, "Zr160–N134": 2.23, "N134–H137": 2.24, "Zr160–N175": 2.39}, "bonded_neighbours_Å": {"N134": "H140 1.02, Si86 1.72, Zr160 2.23", "H137": "N175 1.02", "Zr160": "N187 2.08, N199 2.10, N163 2.13, N134 2.23, N175 2.39", "N175": "H137 1.02, C176 1.48, C174 1.49, Zr160 2.39"}, "bader_charges_e": {"N134": -1.83, "H137": 0.4, "Zr160": 2.43, "N175": -1.11}, "gap_eV": {"r²SCAN+rVV10": 3.59, "HSE06-D3(BJ)": 4.09}, "dipole_e_Å": 0.68, "other_bonds_since_the_reactants": "Zr160–C176 parted"}, {"state": "the surface after the step", "is": "a minimum", "lengths_Å": {"Zr160–N134": 2.08}, "stiff_vibrations_per_cm": [3355], "bonded_neighbours_Å": {"N134": "H140 1.03, Si86 1.73, Zr160 2.08", "Zr160": "N163 2.04, N187 2.06, N134 2.08, N199 2.10, C164 2.86"}, "bader_charges_e": {"N134": -1.82, "Zr160": 2.38}, "gap_eV": {"r²SCAN+rVV10": 3.55, "HSE06-D3(BJ)": 4.08}, "band_edges_from_the_vacuum_eV": {"r²SCAN+rVV10": {"highest_filled": -4.2, "lowest_empty": -0.65}, "HSE06-D3(BJ)": {"highest_filled": -4.79, "lowest_empty": -0.71}}, "dipole_e_Å": 0.8}, {"state": "the leaving gas", "is": "a molecule of C₃H₉N", "lengths_Å": {"H137–N175": 1.01}, "bonded_neighbours_Å": {"H137": "N175 1.01", "N175": "H137 1.01, C176 1.45, C174 1.45"}, "bader_charges_e": {"H137": 0.33, "N175": -1.03}, "homo_lumo_gap_eV": {"r²SCAN+rVV10": 5.15, "HSE06-D3(BJ)": 5.6}}]}, "structures": {"about": "Positions in Å of the reacting groups and the atoms that hold them, with the vacuum along +z. The slab is periodic in its plane, so two bonded atoms may be printed a cell apart. The minima and saddles are r²SCAN+rVV10's.", "the path's start": "Si86 1.51 9.82 13.04; N134 1.82 8.97 14.55; H137 2.82 8.90 14.71; H140 1.51 8.00 14.44; Zr160 1.71 9.32 17.20; C161 3.67 10.45 20.89; C162 3.11 9.26 20.10; N163 1.97 9.58 19.26; C164 0.79 9.85 20.05; H165 3.98 11.24 20.21; H166 2.92 10.86 21.57; H167 4.53 10.14 21.48; H168 2.84 8.46 20.81; H169 3.90 8.86 19.46; H170 -0.10 9.93 19.42; H171 0.60 9.04 20.78; H172 0.85 10.79 20.63; C173 5.26 7.19 17.32; C174 4.26 7.91 16.41; N175 3.76 9.19 16.91; C176 4.77 10.17 17.23; H177 4.84 7.00 18.30; H178 6.18 7.77 17.45; H179 5.54 6.23 16.87; H180 4.74 8.04 15.43; H181 3.40 7.25 16.24; H182 5.46 9.84 18.02; H183 4.29 11.08 17.59; H184 5.38 10.45 16.36; C185 1.90 5.17 17.67; C186 1.57 6.56 18.21; N187 0.83 7.41 17.29; C188 -0.55 6.98 17.18; H189 2.44 5.25 16.72; H190 1.00 4.57 17.49; H191 2.52 4.61 18.37; H192 1.04 6.46 19.17; H193 2.52 7.05 18.46; H194 -1.04 7.47 16.33; H195 -1.14 7.21 18.09; H196 -0.65 5.90 17.01; C197 1.96 12.92 17.81; C198 0.56 12.35 17.70; N199 0.54 11.05 17.05; C200 -0.82 10.59 16.83; H201 1.94 13.89 18.32; H202 2.40 13.06 16.82; H203 2.59 12.24 18.40; H204 -0.08 13.06 17.13; H205 0.10 12.28 18.70; H206 -1.32 11.13 16.01; H207 -1.45 10.68 17.73; H208 -0.82 9.53 16.55", "the saddle": "Si86 1.50 9.80 13.10; N134 1.87 9.00 14.60; H137 3.00 9.16 15.29; H140 1.73 8.00 14.45; Zr160 1.53 9.28 16.98; C161 3.99 10.70 20.37; C162 3.54 9.44 19.63; N163 2.29 9.58 18.90; C164 1.17 9.75 19.81; H165 4.13 11.53 19.67; H166 3.27 11.02 21.12; H167 4.94 10.52 20.88; H168 3.44 8.63 20.37; H169 4.32 9.14 18.94; H170 0.21 9.69 19.29; H171 1.16 8.95 20.58; H172 1.18 10.71 20.34; C173 4.82 7.03 17.42; C174 4.20 7.68 16.19; N175 3.69 9.05 16.37; C176 4.68 10.07 16.67; H177 4.12 6.95 18.24; H178 5.70 7.58 17.77; H179 5.16 6.02 17.16; H180 4.92 7.66 15.37; H181 3.35 7.07 15.86; H182 5.53 9.66 17.22; H183 4.25 10.85 17.29; H184 5.07 10.55 15.77; C185 1.61 5.22 17.95; C186 1.14 6.58 18.46; N187 0.62 7.46 17.41; C188 -0.70 7.04 16.99; H189 2.37 5.35 17.17; H190 0.79 4.63 17.53; H191 2.06 4.64 18.76; H192 0.37 6.43 19.23; H193 1.98 7.09 18.95; H194 -0.96 7.48 16.03; H195 -1.48 7.32 17.72; H196 -0.76 5.96 16.85; C197 1.90 12.87 17.53; C198 0.49 12.32 17.61; N199 0.36 11.01 17.00; C200 -1.03 10.63 16.88; H201 1.96 13.85 18.02; H202 2.20 13.00 16.49; H203 2.60 12.20 18.04; H204 -0.20 13.02 17.11; H205 0.16 12.28 18.66; H206 -1.56 11.20 16.11; H207 -1.58 10.76 17.83; H208 -1.13 9.57 16.61", "the path's end": "Si86 1.50 9.79 13.13; N134 1.87 9.01 14.63; H137 3.90 9.49 15.45; H140 1.75 8.00 14.48; Zr160 1.74 9.33 16.83; C161 3.95 10.80 20.41; C162 3.60 9.50 19.68; N163 2.43 9.57 18.84; C164 1.24 9.69 19.68; H165 4.10 11.62 19.71; H166 3.16 11.11 21.11; H167 4.87 10.68 20.99; H168 3.46 8.71 20.44; H169 4.46 9.20 19.09; H170 0.32 9.63 19.09; H171 1.20 8.88 20.42; H172 1.20 10.64 20.24; C173 4.72 7.06 17.61; C174 4.44 7.76 16.29; N175 4.08 9.20 16.41; C176 5.14 10.09 16.95; H177 3.88 7.12 18.29; H178 5.60 7.45 18.11; H179 4.91 6.00 17.40; H180 5.30 7.67 15.62; H181 3.60 7.28 15.79; H182 5.90 9.51 17.47; H183 4.72 10.80 17.66; H184 5.62 10.65 16.15; C185 1.52 5.28 18.01; C186 1.08 6.68 18.44; N187 0.76 7.56 17.32; C188 -0.52 7.22 16.74; H189 2.36 5.34 17.32; H190 0.71 4.73 17.52; H191 1.83 4.69 18.88; H192 0.21 6.59 19.12; H193 1.88 7.14 19.02; H194 -0.60 7.61 15.73; H195 -1.36 7.62 17.34; H196 -0.67 6.14 16.67; C197 2.15 12.84 17.36; C198 0.75 12.30 17.59; N199 0.51 11.03 16.91; C200 -0.90 10.73 16.87; H201 2.34 13.72 17.98; H202 2.27 13.13 16.31; H203 2.89 12.08 17.62; H204 0.02 13.04 17.23; H205 0.56 12.19 18.68; H206 -1.46 11.42 16.21; H207 -1.37 10.79 17.87; H208 -1.08 9.72 16.50"}, "notes_on_the_results": {"doubts": ["The products apart lie below the path's end, so the surface or the molecule has rearranged, and the desorption energy is no plain binding energy."]}, "run_times": ["search for the step's paths with the learned potential PET-MAD and D3(BJ) (208 atoms): 15,632 s on 16 vCPUs (AMD EPYC).", "first guesses at the step's saddles with the learned potential PET-MAD and D3(BJ) (208 atoms): 1,110 s on 16 vCPUs (AMD EPYC).", "searches for saddles and their ends with a learned potential, and not DFT, 3 runs (208 atoms): 55 to 461 s each on one shared H100.", "turning groups about their bonds, with no energies: 4 s on 4 vCPUs (AMD EPYC).", "relaxations with a learned potential, and not DFT, 2 runs (195 to 208 atoms): 31 to 71 s each on one shared H100.", "checks of the proposed structures with the learned potential PET-MAD and D3(BJ), 2 runs (208 atoms): 109 to 554 s each on 8 vCPUs (AMD EPYC, Intel Xeon).", "r²SCAN+rVV10 relaxation in our DFT code, with the learned potential PET-MAD choosing the steps, 12 runs (159 to 208 atoms): 35 to 187 s each on 16 vCPUs (AMD EPYC, AMD EPYC 9755, Intel Xeon).", "r²SCAN+rVV10 single point in our DFT code, with a search for lower electronic states, 15 runs (159 to 208 atoms): 53 to 345 s each on 16 vCPUs (AMD EPYC, AMD EPYC 9755, Intel Xeon, Intel Xeon 6975P-C).", "r²SCAN+rVV10 relaxation of a molecule in our DFT code, with the learned potential PET-MAD choosing the steps (49 atoms): 423 s on 16 vCPUs (AMD EPYC 9755).", "r²SCAN+rVV10 single point of a molecule in our DFT code, with a search for lower electronic states (49 atoms): 64 s on 16 vCPUs (AMD EPYC).", "r²SCAN+rVV10 search for saddles and their ends in our DFT code, with the learned potential PET-MAD choosing the steps (208 atoms): 3,463 s on 16 vCPUs (Intel Xeon).", "search for the lowest product with the learned potential PET-MAD and D3(BJ) (208 atoms): 1,276 s on 16 vCPUs (AMD EPYC).", "r²SCAN+rVV10 relaxation of a molecule in our DFT code, with the learned potential PET-MAD choosing the steps, 2 runs (13 atoms): 37 to 69 s each on 8 vCPUs (AMD EPYC, Intel Xeon).", "r²SCAN+rVV10 single point of a molecule in our DFT code, with a search for lower electronic states, 2 runs (13 atoms): 26 to 27 s each on 8 vCPUs (AMD EPYC).", "rev-vdW-DF2 single point in our DFT code, with a search for lower electronic states, 2 runs (159 to 195 atoms): 37 to 111 s each on 16 vCPUs (AMD EPYC, AMD EPYC 9755).", "RPBE single point in our DFT code, with a search for lower electronic states, 2 runs (159 to 195 atoms): 23 to 55 s each on 16 vCPUs (AMD EPYC, Intel Xeon 6975P-C).", "HSE06-D3(BJ) single point in our DFT code, with a search for lower electronic states (195 atoms): 17 s on one H100.", "ωB97M-V single point in our DFT code, with a search for lower electronic states (195 atoms): 32 s on one H100.", "rev-vdW-DF2 single point of a molecule in our DFT code, with a search for lower electronic states (49 atoms): 58 s on 16 vCPUs (Intel Xeon).", "RPBE single point of a molecule in our DFT code, with a search for lower electronic states (49 atoms): 48 s on 16 vCPUs (Intel Xeon).", "HSE06-D3(BJ) single point of a molecule in our DFT code, with a search for lower electronic states (49 atoms): 12 s on one H100.", "ωB97M-V single point of a molecule in our DFT code, with a search for lower electronic states (49 atoms): 26 s on one H100.", "rev-vdW-DF2 single point of a molecule in our DFT code, with a search for lower electronic states (13 atoms): 26 s on 8 vCPUs (AMD EPYC).", "RPBE single point of a molecule in our DFT code, with a search for lower electronic states (13 atoms): 23 s on 8 vCPUs (Intel Xeon).", "HSE06-D3(BJ) single point of a molecule in our DFT code, with a search for lower electronic states (13 atoms): 30 s on 8 vCPUs (AMD EPYC).", "ωB97M-V single point of a molecule in our DFT code, with a search for lower electronic states (13 atoms): 77 s on 8 vCPUs (AMD EPYC).", "HSE06-D3(BJ) single point in our DFT code, with a search for lower electronic states (159 atoms): 14 s on one H200.", "ωB97M-V single point in our DFT code, with a search for lower electronic states (159 atoms): 23 s on one H200.", "rev-vdW-DF2 single points on 4 structures in our DFT code, with a search for lower electronic states (208 atoms): 293 s on 16 vCPUs (AMD EPYC).", "RPBE single points on 4 structures in our DFT code, with a search for lower electronic states (208 atoms): 369 s on 16 vCPUs (Intel Xeon).", "HSE06-D3(BJ) single points on 4 structures in our DFT code, with a search for lower electronic states (208 atoms): 59 s on one H100.", "ωB97M-V single points on 4 structures in our DFT code, with a search for lower electronic states (208 atoms): 121 s on one H100.", "r²SCAN+rVV10 force constants by finite differences in our DFT code, 6 runs (49 to 208 atoms): 209 to 1,580 s each on 16 vCPUs (AMD EPYC, Intel Xeon 6975P-C).", "r²SCAN+rVV10 force constants by finite differences in our DFT code (13 atoms): 198 s on 8 vCPUs (AMD EPYC)."]}